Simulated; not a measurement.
{"reaction": "[Mg(H₂O)₆]²⁺ + HO₂⁻ ⇌ [Mg(HO₂)(H₂O)₅]⁺ + H₂O", "what": "Binding of HO₂⁻, to give Mg(II) with 1 × peroxide, at a net charge of +1", "ligand": {"name": "peroxide", "as_a_neutral_molecule": "H₂O₂", "SMILES_without_its_movable_protons,_and_with_its_donors_numbered": "[O-:1][O-:2]"}, "about": "An equilibrium in water at 25 °C and infinite dilution, of the sort that decides what wet etches, cleans and polishes dissolve and keep in solution. A complex here has one central atom, and is given in its lowest form found, with whatever number of bound waters that has. Ions and ligands are crossed to fill series, so many of these species would really precipitate, polymerise or react further, or form too slowly to be seen, and none of that is considered.", "series": ["Binding of HO₂⁻, to give M(II) with 1 × peroxide, at a net charge of +1", "Binding of L, with a charge of −1, to give Mg(II) with 1 × L, at a net charge of +1", "Binding of HO₂⁻, to give Mg(II) with n × peroxide, at a net charge of +2 − n"], "method": {"solvent": "There are two models of the water, both inside a continuum. The fuller one gives each solute 12 explicit outer waters, beyond any that are bound to its centre. The other has no outer waters. The continuum has no hydrogen bonds, and hydrates small or highly charged ions too weakly, so without outer waters a reaction that neutralises charge is often too favourable by many powers of ten.", "structures": "The learned potential OrbMol-v2, with a cheap continuum and corrections from DFT, searched the number of bound waters, the donors, the protons' places, the shape and the conformation. The lowest forms were then relaxed in B3LYP-D4 by PySCF, in C-PCM water with SMD's radii, with def2-SVP on H to F, def2-TZVP on heavier atoms (less the main groups' f functions), and diffuse functions on N, chalcogens and halogens. They were ranked by their free energy in ωB97M-V, the main method, less 8 kJ/mol for each bound water, which is our estimate of its gain from outer waters. The lowest was given outer waters, as were any close second and any likely form with one or two more bound waters, which may last only among outer ones. The lowest of those was then taken, by that method and the potential's vibrations, or by DFT's own where those were in doubt. It's used in every method. The model with no outer waters uses the form from which that cluster was begun, which needn't be its own lowest. Except under its clusters, a species is described below as it is with no outer waters.", "outer_waters": "The learned potential searched about 250 arrangements of the outer waters on that form, and B3LYP-D4 relaxed the whole of the likeliest cluster in which the solute keeps its protons and ligands. Its vibrations are from one-sided differences of DFT's forces, less the potential's estimate of their anharmonic error. A solute X has the chemical potential of X(H₂O)₁₂, less that of (H₂O)₁₂ at a twelfth of the liquid's concentration. One minimum so stands for the liquid's many arrangements. Bound waters may come off as it relaxes, which leaves more than 12 outer ones, and those further ones are subtracted at water's own chemical potential. The solute's conformation isn't searched again among the waters, so it may keep an inner hydrogen bond that they would really open. A free ligand, or an ion with only water's ligands, usually has the mean of two or three independent searches. Any CCSD(T) value with outer waters is ωB97M-V's, plus what CCSD(T) changes in the reaction without them, in which each proton is for this counted as H₃O⁺ less H₂O. There is none if a species has another form among the waters.", "free_energies": "All methods share the terms for nuclear motion: a rigid rotor with B3LYP-D4's unscaled harmonic vibrations, from differences of its forces, with Grimme's free-rotor entropy for modes under about 100 cm⁻¹. Small imaginary wavenumbers, which waters' nearly free turns often give, count as real. The terms include the spin's multiplicity and the symmetry number, which for a complex and its clusters is that of its donors on the nearest ideal polyhedron, halved if it's chiral and its ligand isn't. A linear complex has the whole molecule's, if that is larger. Other forms, conformers and orbital degeneracy aren't counted. Solutes are at 1 mol/L, and water is the pure liquid.", "energies": "Final energies are single points by PySCF, in the def2-TZVPD basis with density fitting, in SMD's continuum of water at 25 °C, with SMD18's radii for Br and I and at least 2 Å for each metal. Elements past Kr have def2's scalar-relativistic core potentials, and there is no other relativity, no spin–orbit coupling and no counterpoise correction. The second continuum is C-PCM, with 1.2 times the van der Waals radii (1.32 Å for H, and at least 2.4 Å for metals) and no surface tensions. The values in a vacuum are on the same structures. There most ions with two or more negative charges don't bind their last electrons, which only the basis holds in.", "water": "With outer waters, a water molecule's chemical potential is the step from (H₂O)₁₂ to (H₂O)₁₃, by the means of about 16 searches of each. Without them, it's that of one molecule in the continuum, at 55.34 mol/L.", "properties": "Charges, spins and Wiberg's bond orders are of ωB97M-V's orbitals in SMD, in intrinsic atomic orbitals that are built on the free atoms' Hartree–Fock orbitals. The frontier levels are that calculation's too, where the lowest empty one is often a diffuse state, and the dipole is about the centre of mass.", "tests": "Of 464 species that were searched again with twice the starts, 13 came out over 14 kJ/mol lower with outer waters, which is 2.5 powers of ten in a constant, and 13 as much higher. The largest fall was 25 kJ/mol. Of 925 searches of outer waters on ions that had several, 1 ended over 25 kJ/mol above their middle one, or the lower of two. Such a stray is left out, but wouldn't be noticed in a complex with a ligand, which nearly always has only one. In 189 reactions with no outer waters, ωB97M-V/def2-QZVPPD was 2.9 kJ/mol from the main method on average (4.2% of their free energies' mean size). In 189 reactions with no outer waters, ωB97M-V by Psi4 was 0.9 kJ/mol from the main method on average (1.3% of their free energies' mean size).", "runs": "The runs below include those on rival forms, whose warnings needn't apply to the forms that are used."}, "results": [{"model": "with 12 outer waters", "equation": "[Mg(H₂O)₆]²⁺ + HO₂⁻ ⇌ [Mg(HO₂)(H₂O)₅]⁺ + H₂O", "known_error": "Against 553 binding constants that were measured, or follow from measured constants, ωB97M-V's values with 12 outer waters were 2.5 powers of ten off on average (50% of their mean size), with a mean error of +1.8. The other methods' average misses were: PBE0-D3(BJ) 3.3, r²SCAN-D4 2.9, CCSD(T) 2.5 (on 131). Between like-charged cases that differ only in the ion or the ligand, the 2741 changes were off by 67% of their measured mean size, and 92% of the 1754 of a power of ten or more had the right sign. Within one oxidation state, the 2708 changes were off by 67% of their measured mean size, and 92% of the 1736 of a power of ten or more had the right sign. The check of ωB97M-V, whose marks were 2 powers of ten, 50% and 85%, was missed. For the 172 with a ligand that we class, like this one, as binding by two donors, the mean error was +2.3, with a standard deviation of 1.8. For the 137 with this case's charges, the mean error was +1.3, with a standard deviation of 2.0. For the 8 with this ion, the mean error was +4.2, with a standard deviation of 4.9. Too few have this ligand to give an error for those.", "scatter": "Independent searches of one solute's outer waters scatter by about 6 kJ/mol, which here is a standard deviation of about 1.3 in the value.", "log₁₀ K of binding": {"ωB97M-V": 3.3, "PBE0-D3(BJ)": 3.2, "r²SCAN-D4": 2.7}, "agreement": "The 3 methods agree in sign, and span 0.6, or 18% of ωB97M-V's value. They share the structures and the model of the water, whose errors aren't in that spread."}, {"model": "with no outer waters", "equation": "[Mg(H₂O)₆]²⁺ + HO₂⁻ ⇌ [Mg(HO₂)(H₂O)₅]⁺ + H₂O", "known_error": "Against 553 binding constants that were measured, or follow from measured constants, ωB97M-V's values with no outer waters were 9.3 powers of ten off on average (185% of their mean size), with a mean error of +9.3. The other methods' average misses were: PBE0-D3(BJ) 10.0, r²SCAN-D4 10.1, LC-ωPBE-D3(BJ) 10.4, CCSD(T) 9.1 (on 188). Between like-charged cases that differ only in the ion or the ligand, the 2741 changes were off by 121% of their measured mean size, and 93% of the 1754 of a power of ten or more had the right sign. Within one oxidation state, the 2708 changes were off by 120% of their measured mean size, and 93% of the 1736 of a power of ten or more had the right sign. The check of ωB97M-V, whose marks were 2 powers of ten, 50% and 85%, was missed. For the 172 with a ligand that we class, like this one, as binding by two donors, the mean error was +9.8, with a standard deviation of 4.6. For the 137 with this case's charges, the mean error was +7.7, with a standard deviation of 4.2. For the 8 with this ion, the mean error was +10.5, with a standard deviation of 6.7. Too few have this ligand to give an error for those.", "log₁₀ K of binding": {"ωB97M-V": 7.2, "PBE0-D3(BJ)": 7.3, "r²SCAN-D4": 7.9, "LC-ωPBE-D3(BJ)": 6.8}, "agreement": "The 4 methods agree in sign, and span 1.1, or 15% of ωB97M-V's value. They share the structures and the model of the water, whose errors aren't in that spread.", "in_another_continuum": {"ωB97M-V in C-PCM": 13.5}}], "free_energy's_parts_kJ_per_mol": {"ωB97M-V energy in a vacuum": -918.5, "ωB97M-V SMD solvation": 856.7, "B3LYP-D4 nuclear motion, with spin and symmetry": 20.8, "total with no outer waters": -41.0, "ωB97M-V change to the model with outer waters": 22.1, "total with 12 outer waters": -18.9}, "species": [{"species": "[Mg(H₂O)₆]²⁺", "spin": "singlet", "coordination_number": 6, "shape": "octahedral", "bonds_to_the_centre": [{"donor": "H₂O", "B3LYP-D4_lengths_Å": [2.085, 2.085, 2.086, 2.086, 2.086, 2.086], "ωB97M-V_bond_orders": [0.09, 0.09, 0.09, 0.09, 0.09, 0.09]}], "ωB97M-V_charges_e": {"Mg": 1.67, "H₂O, on average": 0.06}, "most_positive_proton": {"on": "O", "ωB97M-V_charge_e": 0.436, "B3LYP-D4_bond_length_Å": 0.97}, "ωB97M-V_levels_eV": {"highest filled": -12.231, "lowest empty": 0.372}, "ωB97M-V_dipole_D": 0.16, "ωB97M-V_SMD_solvation_energy_kJ_per_mol": -878.1, "B3LYP-D4_zero_point_energy_kJ_per_mol": 380.1, "B3LYP-D4_symmetric_stretch_of_the_bonds_to_the_centre_cm⁻¹": 332, "symmetry_number": 24, "searched": {"relaxations by the learned potential": 264, "constitutions ranked by DFT": 9, "forms that DFT began to relax": 6}, "other_forms": [{"form": "[Mg(H₂O)₅]²⁺", "spin": "singlet", "shape": "trigonal bipyramidal", "donors": {"H₂O": 5}, "free_energy_above_it_with_no_outer_waters_kJ_per_mol": {"ωB97M-V": 18.7, "PBE0-D3(BJ)": 16.6, "r²SCAN-D4": 20.1, "LC-ωPBE-D3(BJ)": 15.7}}], "its_clusters_with_outer_waters": [{"hydrogen_bonds_given_to_the_outer_waters": 10, "hydrogen_bonds_taken_from_them": 3, "ωB97M-V_charge_on_them_e": 0.54, "B3LYP-D4_bonds_to_the_centre_Å": {"H₂O": [2.044, 2.091, 2.097, 2.108, 2.116, 2.134]}, "ωB97M-V_chemical_potential_less_that_with_no_outer_waters_kJ_per_mol": -10.9}, {"hydrogen_bonds_given_to_the_outer_waters": 11, "hydrogen_bonds_taken_from_them": 4, "ωB97M-V_charge_on_them_e": 0.52, "B3LYP-D4_bonds_to_the_centre_Å": {"H₂O": [2.077, 2.101, 2.101, 2.102, 2.118, 2.119]}, "ωB97M-V_chemical_potential_less_that_with_no_outer_waters_kJ_per_mol": -5.4}, {"hydrogen_bonds_given_to_the_outer_waters": 11, "hydrogen_bonds_taken_from_them": 4, "ωB97M-V_charge_on_them_e": 0.55, "B3LYP-D4_bonds_to_the_centre_Å": {"H₂O": [2.08, 2.086, 2.103, 2.107, 2.119, 2.124]}, "ωB97M-V_chemical_potential_less_that_with_no_outer_waters_kJ_per_mol": -5.2}]}, {"species": "HO₂⁻", "spin": "singlet", "the_ligands'_movable_protons_are_on": {"O": 1}, "most_positive_proton": {"on": "O", "ωB97M-V_charge_e": 0.394, "B3LYP-D4_bond_length_Å": 0.971}, "ωB97M-V_most_negative_donor's_charge_e": -0.85, "ωB97M-V_levels_eV": {"highest filled": -8.121, "lowest empty": 1.699}, "ωB97M-V_dipole_D": 3.72, "ωB97M-V_SMD_solvation_energy_kJ_per_mol": -365.7, "B3LYP-D4_zero_point_energy_kJ_per_mol": 34.9, "symmetry_number": 1, "searched": {"relaxations by the learned potential": 88, "constitutions ranked by DFT": 1, "forms that DFT began to relax": 3}, "its_clusters_with_outer_waters": [{"hydrogen_bonds_given_to_the_outer_waters": 1, "hydrogen_bonds_taken_from_them": 5, "ωB97M-V_charge_on_them_e": -0.4, "ωB97M-V_chemical_potential_less_that_with_no_outer_waters_kJ_per_mol": -34.4}, {"hydrogen_bonds_given_to_the_outer_waters": 1, "hydrogen_bonds_taken_from_them": 5, "ωB97M-V_charge_on_them_e": -0.4, "ωB97M-V_chemical_potential_less_that_with_no_outer_waters_kJ_per_mol": -32.3}, {"hydrogen_bonds_given_to_the_outer_waters": 1, "hydrogen_bonds_taken_from_them": 4, "ωB97M-V_charge_on_them_e": -0.36, "ωB97M-V_chemical_potential_less_that_with_no_outer_waters_kJ_per_mol": -36.6}]}, {"species": "[Mg(HO₂)(H₂O)₅]⁺", "spin": "singlet", "coordination_number": 6, "shape": "octahedral", "opposite_each_other": ["H₂O and H₂O", "H₂O and H₂O", "H₂O and O of HO₂"], "bonds_to_the_centre": [{"donor": "O of HO₂", "B3LYP-D4_lengths_Å": [2.02], "ωB97M-V_bond_orders": [0.13]}, {"donor": "H₂O", "B3LYP-D4_lengths_Å": [2.097, 2.1, 2.105, 2.114, 2.115], "ωB97M-V_bond_orders": [0.09, 0.09, 0.09, 0.09, 0.09]}], "ωB97M-V_charges_e": {"Mg": 1.65, "HO₂": -0.85, "H₂O, on average": 0.04}, "the_ligands'_movable_protons_are_on": {"O": 1}, "most_positive_proton": {"on": "O", "ωB97M-V_charge_e": 0.434, "B3LYP-D4_bond_length_Å": 0.97}, "ωB97M-V_levels_eV": {"highest filled": -9.2, "lowest empty": 0.483}, "ωB97M-V_dipole_D": 8.72, "ωB97M-V_SMD_solvation_energy_kJ_per_mol": -356.3, "B3LYP-D4_zero_point_energy_kJ_per_mol": 362.9, "symmetry_number": 4, "searched": {"relaxations by the learned potential": 396, "constitutions ranked by DFT": 38, "forms that DFT began to relax": 7}, "other_forms": [{"form": "[Mg(HO₂)(H₂O)₄]⁺", "spin": "singlet", "shape": "octahedral", "donors": {"O of HO₂": 1, "OH of HO₂": 1, "H₂O": 4}, "the_ligands'_movable_protons_are_on": {"O, bound to the centre": 1}, "free_energy_above_it_with_no_outer_waters_kJ_per_mol": {"ωB97M-V": 1.9, "PBE0-D3(BJ)": 2.8, "r²SCAN-D4": 3.7, "LC-ωPBE-D3(BJ)": 0.6}}, {"form": "[Mg(HO₂)(H₂O)₄]⁺", "spin": "singlet", "shape": "trigonal bipyramidal", "donors": {"O of HO₂": 1, "H₂O": 4}, "the_ligands'_movable_protons_are_on": {"O": 1}, "free_energy_above_it_with_no_outer_waters_kJ_per_mol": {"ωB97M-V": 7.9, "PBE0-D3(BJ)": 5.4, "r²SCAN-D4": 9.9, "LC-ωPBE-D3(BJ)": 4.4}}], "B3LYP-D4_harmonic_wavenumbers_cm⁻¹": "47 86 92 96 107 109 117 136 146 150 156 160 178 206 240 250 273 276 281 291 293 301 334 370 383 411 451 481 494 497 499 532 806 902 1268 1573 1577 1578 1580 1582 3379 3747 3763 3764 3766 3767 3814 3838 3838 3839 3841", "B3LYP-D4_atoms_Å": "Mg 0.000 0.000 0.000; O 0.752 2.753 -0.521; O 1.258 1.569 0.192; O -0.991 0.424 1.820; O -1.293 1.199 -1.150; O 0.972 -0.704 -1.741; O -1.318 -1.616 -0.250; O 1.278 -1.243 1.105; H 1.409 2.881 -1.227; H -1.915 0.157 1.948; H -0.927 1.325 2.173; H -2.162 1.429 -0.786; H -0.751 2.026 -1.108; H 0.449 -1.135 -2.436; H 1.561 -0.087 -2.202; H -1.287 -2.350 0.384; H -2.260 -1.444 -0.404; H 1.434 -1.040 2.041; H 2.145 -1.474 0.738", "its_clusters_with_outer_waters": [{"hydrogen_bonds_given_to_the_outer_waters": 10, "hydrogen_bonds_taken_from_them": 4, "ωB97M-V_charge_on_them_e": 0.32, "B3LYP-D4_bonds_to_the_centre_Å": {"O of HO₂": [2.106], "H₂O": [2.071, 2.077, 2.09, 2.132, 2.152]}, "ωB97M-V_chemical_potential_less_that_with_no_outer_waters_kJ_per_mol": -28.5}], "the_first_cluster's_B3LYP-D4_atoms_Å": "Mg 0.000 0.000 0.000; O 0.563 2.803 -0.825; O 1.127 1.778 0.052; O -0.706 0.289 2.013; O -1.591 1.213 -0.739; O 0.605 -0.387 -1.949; O -1.294 -1.616 -0.065; O 1.637 -1.046 0.772; H 0.984 2.587 -1.690; H -1.622 0.657 1.978; H -0.177 1.016 2.418; H -2.240 1.437 -0.036; H -1.079 2.038 -0.902; H 0.903 -1.290 -2.202; H 1.183 0.266 -2.402; H -1.219 -2.353 0.590; H -1.468 -2.055 -0.933; H 1.853 -1.016 1.740; H 2.508 -0.952 0.301; O 3.993 -0.843 -0.520; H 4.733 -1.096 0.053; H 4.032 0.145 -0.579; O 1.119 -3.051 -2.411; H 1.751 -3.449 -3.027; H 1.326 -3.418 -1.516; O 3.621 1.813 -0.717; H 4.125 2.537 -0.318; H 2.692 1.838 -0.312; O -1.636 -2.953 -2.442; H -1.943 -2.380 -3.161; H -0.668 -3.055 -2.593; O 1.438 -3.738 0.226; H 1.547 -2.788 0.480; H 2.252 -4.179 0.514; O -0.951 -3.682 1.709; H -0.078 -3.887 1.311; H -0.751 -3.139 2.504; O 0.688 2.592 2.470; H 1.495 2.825 2.950; H 0.957 2.371 1.516; O -1.704 3.935 2.430; H -0.803 3.534 2.507; H -1.911 4.265 3.317; O 2.214 -1.153 3.415; H 2.382 -0.291 3.825; H 1.310 -1.408 3.716; O 2.055 1.733 -2.941; H 2.305 2.016 -3.833; H 2.852 1.834 -2.371; O -3.000 1.702 1.593; H -2.667 2.565 1.952; H -3.914 1.601 1.897; O -0.429 -1.823 3.718; H -0.965 -1.749 4.521; H -0.655 -1.036 3.160"}], "run_times": ["a search by a learned potential (OrbMol-v2, with a cheap continuum), with single points by B3LYP-D4 in C-PCM water in PySCF, 4 runs (3 to 22 atoms): 18 to 225 s each on 8 vCPUs (AMD EPYC).", "relaxation of the likeliest forms by B3LYP-D4 in C-PCM water, in PySCF, 4 runs (16 to 19 atoms): 92 to 379 s each on 8 vCPUs (AMD EPYC, Intel Xeon).", "a search by a learned potential (OrbMol-v2, with a cheap continuum), with single points and forces by B3LYP-D4 in C-PCM water in PySCF, 3 runs (22 atoms): 144 to 269 s each on 8 vCPUs (AMD EPYC, Intel Xeon).", "relaxation of the likeliest forms by B3LYP-D4 in C-PCM water, in PySCF, 2 runs (3 atoms): 17 to 31 s each on 4 vCPUs (AMD EPYC).", "vibrations by B3LYP-D4 in C-PCM water, in PySCF, 2 runs (3 atoms): 5 to 7 s each on 4 vCPUs (AMD EPYC).", "def2-TZVPD single points in PySCF, in four functionals in SMD water, and in ωB97M-V also in C-PCM and a vacuum, 9 runs (3 to 19 atoms): 11 to 340 s each on 4 vCPUs (AMD EPYC, Intel Xeon).", "vibrations by B3LYP-D4 in C-PCM water, in PySCF, 5 runs (16 to 19 atoms): 152 to 287 s each on 16 vCPUs (AMD EPYC, Intel Xeon).", "a search of outer waters by a learned potential (OrbMol-v2, with a cheap continuum), 7 runs (39 to 55 atoms): 526 to 1,400 s each on 32 vCPUs (AMD EPYC).", "relaxation with outer waters by B3LYP-D4 in C-PCM water, in PySCF, 7 runs (39 to 55 atoms): 289 to 901 s each on 16 vCPUs (AMD EPYC, Intel Xeon).", "vibrations with outer waters by B3LYP-D4 in C-PCM water, in PySCF, 11 runs (39 to 55 atoms): 663 to 2,171 s each on 32 vCPUs (AMD EPYC, Intel Xeon).", "def2-TZVPD single points in PySCF, in three functionals in SMD water, 4 runs (55 atoms): 853 to 1,152 s each on 16 vCPUs (AMD EPYC, Intel Xeon).", "def2-TZVPD single points in PySCF, in three functionals in SMD water, 3 runs (39 atoms): 1,070 to 1,214 s each on 8 vCPUs (AMD EPYC)."]}